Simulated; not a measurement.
{"material": "amorphous Zr₀.₇Y₀.₃O₁.₈₅ on GaN", "family": "amorphous insulators on GaN and silicon carbide", "design": {"channel": "GaN", "host": "Zr", "guest": "Y", "share": 0.3, "nitrogen": 0}, "what": "one periodic stack of amorphous Zr₀.₇Y₀.₃O₁.₈₅ and GaN(0001), with two interfaces", "formula": "Ga120Y12Zr28H18N120O83", "method": "Quenched from the melt with the learned potential PET-MAD, and partly relaxed in r²SCAN with the channel's inner planes held. The barriers use this stack's line-up, HSE06 edges for the channel, and dielectric-dependent PBE0 edges for the vibrating glass. The channel is two mirrored halves, whose backs are capped with hydrogen and face each other across a gap.", "check_against_measurements": {"summary": "Barriers for holes were compared with 18 photoemission values from three groups, mostly of simple oxides on GaN. A change of insulator within one group's values was 0.63 eV off, against 1.03 eV for predicting no change, but among the metal oxides alone it was hardly better than predicting no change. Barriers for electrons failed the same check (1.6 eV off, no better than no change), and oxynitrides, the interface's own dipole and the other properties are unchecked.", "properties": {"barrier for holes": {"bar": "missed, with an error in a change of 0.63 eV, where 0.5 was allowed and predicting no change gives 1.03", "least_change_taken_as_resolved": "0.65 eV"}}, "failed": {"barrier for electrons": "an error in a change of 1.63 eV, against a bar of 0.50 and 1.60 for predicting no change"}}, "known_limit": "Against 12 measured cases on GaN and SiC, ten of this method's conduction edges were within about 0.8 eV, as often high as low. MgO's was about 3 eV too low, and that of an oxide of Al and Ti 1.5 eV too high. So a change in the barrier for electrons between insulators was no better than predicting none.", "caveats": ["By our own rule, a cell is partly crystallised if its cations' strongest Bragg peak is over half a perfect crystal's. Glassy ones have 0.15 to 0.4 of it, and some lie between.", "The hybrid's gaps of these glasses can miss those of real films by about 2 eV either way. Silica's is 9.9 eV against a measured 8.9 (Afanas'ev and Stesmans, 2000), and MgO's barriers on GaN are 2.3 eV for holes and 0.1 for electrons, against a measured 1.2 and 2.8 (Supardan and colleagues, 2019)."], "against_photoemission": "This very pair wasn't compared. In the check's ZrO₂ on GaN, the insulator's conduction edge over the channel's valence edge is 0.32 eV below one group's measured value, and the barrier for holes is 0.75 eV above one group's measured value. This design may miss by another amount.", "quench_ps": 13.8, "partly_crystallised": false, "strongest_bragg_peak_of_the_cations": 0.354, "barriers_ev": {"electrons": 1.391, "holes": 1.232}, "r2scan_gap_at_one_k_point_ev": 2.3, "largest_force_left_ev_angstrom": 0.082, "structure_from_learned_potential": {"lattice_angstrom": [[9.567, 5.524, 0.0], [-9.567, 5.524, 0.0], [0.0, 0.0, 47.474]], "sites_fractional": [["Ga", 0.0032, 0.5029, 0.5892], ["Ga", 0.171, 0.8353, 0.5905], ["Ga", 0.0038, 0.0054, 0.5891], ["Ga", 0.1741, 0.3402, 0.5923], ["Ga", 0.3433, 0.6738, 0.5893], ["Ga", 0.336, 0.1705, 0.589], ["Ga", 0.5091, 0.5103, 0.5935], ["Ga", 0.673, 0.8403, 0.5918], ["Ga", 0.5027, 0.0033, 0.5902], ["Ga", 0.6752, 0.3428, 0.5898], ["Ga", 0.8405, 0.6728, 0.5917], ["Ga", 0.8368, 0.1743, 0.5919], ["N", 0.1728, 0.6701, 0.5771], ["N", 0.3375, 0.0036, 0.5769], ["N", 0.17, 0.1734, 0.5767], ["N", 0.3421, 0.5053, 0.5777], ["N", 0.5088, 0.8409, 0.5769], ["N", 0.5054, 0.3409, 0.5785], ["N", 0.6738, 0.6739, 0.5785], ["N", 0.8361, 0.0063, 0.5779], ["N", 0.6692, 0.1719, 0.5775], ["N", 0.8393, 0.5083, 0.5765], ["N", 0.0038, 0.837, 0.5772], ["N", 0.0052, 0.3362, 0.5776], ["Ga", 0.1675, 0.6672, 0.5361], ["Ga", 0.3339, 0.0002, 0.536], ["Ga", 0.1668, 0.168, 0.536], ["Ga", 0.3346, 0.5, 0.5367], ["Ga", 0.5016, 0.8345, 0.536], ["Ga", 0.501, 0.3351, 0.5367], ["Ga", 0.6673, 0.6674, 0.537], ["Ga", 0.833, 0.0007, 0.5366], ["Ga", 0.6672, 0.1672, 0.5364], ["Ga", 0.8341, 0.5015, 0.5358], ["Ga", 0.0001, 0.8332, 0.5362], ["Ga", 0.0008, 0.333, 0.5366], ["N", 0.0, 0.5, 0.5228], ["N", 0.1667, 0.8333, 0.5228], ["N", 0.0, 0.0, 0.5228], ["N", 0.1667, 0.3333, 0.5228], ["N", 0.3333, 0.6667, 0.5228], ["N", 0.3333, 0.1667, 0.5228], ["N", 0.5, 0.5, 0.5228], ["N", 0.6667, 0.8333, 0.5228], ["N", 0.5, 0.0, 0.5228], ["N", 0.6667, 0.3333, 0.5228], ["N", 0.8333, 0.6667, 0.5228], ["N", 0.8333, 0.1667, 0.5228], ["Ga", 0.0, 0.5, 0.4816], ["Ga", 0.1667, 0.8333, 0.4816], ["Ga", 0.0, 0.0, 0.4816], ["Ga", 0.1667, 0.3333, 0.4816], ["Ga", 0.3333, 0.6667, 0.4816], ["Ga", 0.3333, 0.1667, 0.4816], ["Ga", 0.5, 0.5, 0.4816], ["Ga", 0.6667, 0.8333, 0.4816], ["Ga", 0.5, 0.0, 0.4816], ["Ga", 0.6667, 0.3333, 0.4816], ["Ga", 0.8333, 0.6667, 0.4816], ["Ga", 0.8333, 0.1667, 0.4816], ["N", 0.1667, 0.6667, 0.4681], ["N", 0.3333, 1.0, 0.4681], ["N", 0.1667, 0.1667, 0.4681], ["N", 0.3333, 0.5, 0.4681], ["N", 0.5, 0.8333, 0.4681], ["N", 0.5, 0.3333, 0.4681], ["N", 0.6667, 0.6667, 0.4681], ["N", 0.8333, 1.0, 0.4681], ["N", 0.6667, 0.1667, 0.4681], ["N", 0.8333, 0.5, 0.4681], ["N", 0.0, 0.8333, 0.4681], ["N", 1.0, 0.3333, 0.4681], ["Ga", 0.1667, 0.6667, 0.4269], ["Ga", 0.3333, 1.0, 0.4269], ["Ga", 0.1667, 0.1667, 0.4269], ["Ga", 0.3333, 0.5, 0.4269], ["Ga", 0.5, 0.8333, 0.4269], ["Ga", 0.5, 0.3333, 0.4269], ["Ga", 0.6667, 0.6667, 0.4269], ["Ga", 0.8333, 1.0, 0.4269], ["Ga", 0.6667, 0.1667, 0.4269], ["Ga", 0.8333, 0.5, 0.4269], ["Ga", 0.0, 0.8333, 0.4269], ["Ga", 1.0, 0.3333, 0.4269], ["N", 0.0, 0.5, 0.4134], ["N", 0.1667, 0.8333, 0.4134], ["N", 0.0, 0.0, 0.4134], ["N", 0.1667, 0.3333, 0.4134], ["N", 0.3333, 0.6667, 0.4134], ["N", 0.3333, 0.1667, 0.4134], ["N", 0.5, 0.5, 0.4134], ["N", 0.6667, 0.8333, 0.4134], ["N", 0.5, 0.0, 0.4134], ["N", 0.6667, 0.3333, 0.4134], ["N", 0.8333, 0.6667, 0.4134], ["N", 0.8333, 0.1667, 0.4134], ["Ga", 0.0, 0.5, 0.3722], ["Ga", 0.1667, 0.8333, 0.3722], ["Ga", 0.0, 0.0, 0.3722], ["Ga", 0.1667, 0.3333, 0.3722], ["Ga", 0.3333, 0.6667, 0.3722], ["Ga", 0.3333, 0.1667, 0.3722], ["Ga", 0.5, 0.5, 0.3722], ["Ga", 0.6667, 0.8333, 0.3722], ["Ga", 0.5, 0.0, 0.3722], ["Ga", 0.6667, 0.3333, 0.3722], ["Ga", 0.8333, 0.6667, 0.3722], ["Ga", 0.8333, 0.1667, 0.3722], ["N", 0.1667, 0.6667, 0.3587], ["N", 0.3333, 1.0, 0.3587], ["N", 0.1667, 0.1667, 0.3587], ["N", 0.3333, 0.5, 0.3587], ["N", 0.5, 0.8333, 0.3587], ["N", 0.5, 0.3333, 0.3587], ["N", 0.6667, 0.6667, 0.3587], ["N", 0.8333, 1.0, 0.3587], ["N", 0.6667, 0.1667, 0.3587], ["N", 0.8333, 0.5, 0.3587], ["N", 0.0, 0.8333, 0.3587], ["N", 1.0, 0.3333, 0.3587], ["H", 0.3333, 1.0, 0.3372], ["H", 0.1667, 0.1667, 0.3372], ["H", 0.3333, 0.5, 0.3372], ["H", 0.5, 0.8333, 0.3372], ["H", 0.6667, 0.6667, 0.3372], ["H", 0.6667, 0.1667, 0.3372], ["H", 0.8333, 0.5, 0.3372], ["H", 0.0, 0.8333, 0.3372], ["H", 1.0, 0.3333, 0.3372], ["Ga", 0.9945, 0.4971, 0.9978], ["Ga", 0.1639, 0.8329, 0.0009], ["Ga", 0.0006, 0.0029, 0.0022], ["Ga", 0.1692, 0.3329, 0.9996], ["Ga", 0.3308, 0.6648, 0.0009], ["Ga", 0.3321, 0.1671, 0.9988], ["Ga", 0.5009, 0.5046, 0.0012], ["Ga", 0.6723, 0.835, 0.9999], ["Ga", 0.4966, 0.9969, 0.9982], ["Ga", 0.665, 0.3298, 0.9974], ["Ga", 0.8288, 0.6628, 0.0037], ["Ga", 0.8332, 0.1623, 0.999], ["N", 0.1617, 0.6639, 0.0128], ["N", 0.3319, 0.9995, 0.0131], ["N", 0.1698, 0.1686, 0.0143], ["N", 0.3325, 0.5009, 0.0145], ["N", 0.5014, 0.8327, 0.0121], ["N", 0.5004, 0.334, 0.0119], ["N", 0.6658, 0.6688, 0.0154], ["N", 0.8336, 0.0009, 0.0146], ["N", 0.6649, 0.1628, 0.012], ["N", 0.8294, 0.4932, 0.0137], ["N", 0.9984, 0.8331, 0.014], ["N", 0.9995, 0.3328, 0.0117], ["Ga", 0.1654, 0.6656, 0.0544], ["Ga", 0.3337, 0.0004, 0.0543], ["Ga", 0.1681, 0.1678, 0.0549], ["Ga", 0.3331, 0.5, 0.055], ["Ga", 0.5006, 0.8337, 0.054], ["Ga", 0.5005, 0.3332, 0.0539], ["Ga", 0.6661, 0.6673, 0.0556], ["Ga", 0.8331, 0.0003, 0.0551], ["Ga", 0.6665, 0.1662, 0.0537], ["Ga", 0.8327, 0.4976, 0.0546], ["Ga", 0.0003, 0.8337, 0.0552], ["Ga", 0.0001, 0.3335, 0.0537], ["N", 0.0, 0.5, 0.0682], ["N", 0.1667, 0.8333, 0.0682], ["N", 0.0, 0.0, 0.0682], ["N", 0.1667, 0.3333, 0.0682], ["N", 0.3333, 0.6667, 0.0682], ["N", 0.3333, 0.1667, 0.0682], ["N", 0.5, 0.5, 0.0682], ["N", 0.6667, 0.8333, 0.0682], ["N", 0.5, 0.0, 0.0682], ["N", 0.6667, 0.3333, 0.0682], ["N", 0.8333, 0.6667, 0.0682], ["N", 0.8333, 0.1667, 0.0682], ["Ga", 0.0, 0.5, 0.1094], ["Ga", 0.1667, 0.8333, 0.1094], ["Ga", 0.0, 0.0, 0.1094], ["Ga", 0.1667, 0.3333, 0.1094], ["Ga", 0.3333, 0.6667, 0.1094], ["Ga", 0.3333, 0.1667, 0.1094], ["Ga", 0.5, 0.5, 0.1094], ["Ga", 0.6667, 0.8333, 0.1094], ["Ga", 0.5, 0.0, 0.1094], ["Ga", 0.6667, 0.3333, 0.1094], ["Ga", 0.8333, 0.6667, 0.1094], ["Ga", 0.8333, 0.1667, 0.1094], ["N", 0.1667, 0.6667, 0.1229], ["N", 0.3333, 1.0, 0.1229], ["N", 0.1667, 0.1667, 0.1229], ["N", 0.3333, 0.5, 0.1229], ["N", 0.5, 0.8333, 0.1229], ["N", 0.5, 0.3333, 0.1229], ["N", 0.6667, 0.6667, 0.1229], ["N", 0.8333, 1.0, 0.1229], ["N", 0.6667, 0.1667, 0.1229], ["N", 0.8333, 0.5, 0.1229], ["N", 0.0, 0.8333, 0.1229], ["N", 1.0, 0.3333, 0.1229], ["Ga", 0.1667, 0.6667, 0.1641], ["Ga", 0.3333, 1.0, 0.1641], ["Ga", 0.1667, 0.1667, 0.1641], ["Ga", 0.3333, 0.5, 0.1641], ["Ga", 0.5, 0.8333, 0.1641], ["Ga", 0.5, 0.3333, 0.1641], ["Ga", 0.6667, 0.6667, 0.1641], ["Ga", 0.8333, 1.0, 0.1641], ["Ga", 0.6667, 0.1667, 0.1641], ["Ga", 0.8333, 0.5, 0.1641], ["Ga", 0.0, 0.8333, 0.1641], ["Ga", 1.0, 0.3333, 0.1641], ["N", 0.0, 0.5, 0.1776], ["N", 0.1667, 0.8333, 0.1776], ["N", 0.0, 0.0, 0.1776], ["N", 0.1667, 0.3333, 0.1776], ["N", 0.3333, 0.6667, 0.1776], ["N", 0.3333, 0.1667, 0.1776], ["N", 0.5, 0.5, 0.1776], ["N", 0.6667, 0.8333, 0.1776], ["N", 0.5, 0.0, 0.1776], ["N", 0.6667, 0.3333, 0.1776], ["N", 0.8333, 0.6667, 0.1776], ["N", 0.8333, 0.1667, 0.1776], ["Ga", 0.0, 0.5, 0.2188], ["Ga", 0.1667, 0.8333, 0.2188], ["Ga", 0.0, 0.0, 0.2188], ["Ga", 0.1667, 0.3333, 0.2188], ["Ga", 0.3333, 0.6667, 0.2188], ["Ga", 0.3333, 0.1667, 0.2188], ["Ga", 0.5, 0.5, 0.2188], ["Ga", 0.6667, 0.8333, 0.2188], ["Ga", 0.5, 0.0, 0.2188], ["Ga", 0.6667, 0.3333, 0.2188], ["Ga", 0.8333, 0.6667, 0.2188], ["Ga", 0.8333, 0.1667, 0.2188], ["N", 0.1667, 0.6667, 0.2323], ["N", 0.3333, 1.0, 0.2323], ["N", 0.1667, 0.1667, 0.2323], ["N", 0.3333, 0.5, 0.2323], ["N", 0.5, 0.8333, 0.2323], ["N", 0.5, 0.3333, 0.2323], ["N", 0.6667, 0.6667, 0.2323], ["N", 0.8333, 1.0, 0.2323], ["N", 0.6667, 0.1667, 0.2323], ["N", 0.8333, 0.5, 0.2323], ["N", 0.0, 0.8333, 0.2323], ["N", 1.0, 0.3333, 0.2323], ["H", 0.3333, 1.0, 0.2538], ["H", 0.1667, 0.1667, 0.2538], ["H", 0.3333, 0.5, 0.2538], ["H", 0.5, 0.8333, 0.2538], ["H", 0.6667, 0.6667, 0.2538], ["H", 0.6667, 0.1667, 0.2538], ["H", 0.8333, 0.5, 0.2538], ["H", 0.0, 0.8333, 0.2538], ["H", 1.0, 0.3333, 0.2538], ["O", 0.5847, 0.1777, 0.726], ["O", 0.3056, 0.9843, 0.9159], ["O", 0.8764, 0.8759, 0.6788], ["Zr", 0.185, 0.7654, 0.7049], ["Y", 0.1872, 0.5969, 0.8781], ["Zr", 0.8771, 0.0171, 0.9332], ["O", 0.6543, 0.456, 0.7412], ["O", 0.1253, 0.1037, 0.7378], ["Zr", 0.5858, 0.3415, 0.7052], ["O", 0.2706, 0.4635, 0.6859], ["O", 0.5734, 0.897, 0.8575], ["O", 0.1834, 0.612, 0.7309], ["Y", 0.4834, 0.4811, 0.7638], ["Y", 0.1034, 0.7771, 0.8188], ["O", 0.8944, 0.7619, 0.8304], ["O", 0.7033, 0.46, 0.8373], ["O", 0.823, 0.1748, 0.6306], ["Zr", 0.0024, 0.9228, 0.714], ["O", 0.3198, 0.8625, 0.8296], ["O", 0.3265, 0.1497, 0.9595], ["O", 0.7749, 0.3365, 0.6829], ["O", 0.087, 0.1067, 0.9099], ["O", 0.5096, 0.5776, 0.913], ["O", 0.8444, 0.8265, 0.7397], ["Zr", 0.5453, 0.7318, 0.8829], ["O", 0.5495, 0.7106, 0.682], ["O", 0.7795, 0.5695, 0.913], ["Y", 0.8278, 0.2977, 0.932], ["Y", 0.907, 0.0815, 0.6597], ["Y", 0.6971, 0.8484, 0.7687], ["O", 0.5333, 0.5274, 0.6329], ["O", 0.0048, 0.0065, 0.628], ["O", 0.7048, 0.6417, 0.7812], ["Zr", 0.6858, 0.679, 0.9382], ["O", 0.8395, 0.1464, 0.9597], ["O", 0.3848, 0.7307, 0.9063], ["Zr", 0.3301, 0.5113, 0.9385], ["Zr", 0.5117, 0.8421, 0.656], ["Y", 0.1865, 0.5457, 0.6523], ["O", 0.5239, 0.6777, 0.7432], ["O", 0.6512, 0.2916, 0.9584], ["O", 0.9485, 0.8402, 0.9275], ["Zr", 0.313, 0.8173, 0.935], ["Zr", 0.1846, 0.2851, 0.712], ["Y", 0.8002, 0.2116, 0.7179], ["O", 0.2712, 0.6142, 0.7985], ["O", 0.3684, 0.6215, 0.8514], ["O", 0.7042, 0.8311, 0.8166], ["O", 0.9626, 0.4956, 0.9584], ["O", 0.9791, 0.2083, 0.7002], ["O", 0.1986, 0.3685, 0.6305], ["O", 0.146, 0.8246, 0.9607], ["O", 0.1235, 0.6843, 0.9135], ["Zr", 0.1619, 0.9988, 0.6486], ["Zr", 0.6437, 0.1805, 0.6523], ["O", 0.461, 0.9757, 0.9594], ["O", 0.3685, 0.6967, 0.6278], ["Zr", 0.0948, 0.2505, 0.8795], ["O", 0.1668, 0.9243, 0.688], ["O", 0.6292, 0.1238, 0.9109], ["O", 0.3546, 0.0575, 0.7686], ["O", 0.171, 0.8491, 0.6286], ["Zr", 0.697, 0.6906, 0.6591], ["Zr", 0.1207, 0.5177, 0.7694], ["O", 0.7103, 0.5393, 0.6811], ["Zr", 0.8769, 0.1989, 0.7861], ["Zr", 0.212, 0.108, 0.7773], ["Zr", 0.493, 0.1592, 0.9314], ["Y", 0.3645, 0.3421, 0.6563], ["O", 0.2087, 0.3553, 0.962], ["O", 0.0803, 0.3484, 0.796], ["O", 0.3278, 0.7371, 0.6798], ["O", 0.4735, 0.5404, 0.8093], ["O", 0.3048, 0.3005, 0.7883], ["O", 0.5154, 0.8859, 0.7837], ["Zr", 0.9631, 0.6646, 0.9372], ["Zr", 0.9147, 0.9526, 0.8254], ["O", 0.1944, 0.428, 0.9048], ["O", 0.3141, 0.6622, 0.9613], ["O", 0.5019, 0.2286, 0.6685], ["O", 0.6719, 0.0355, 0.6768], ["O", 0.8371, 0.6637, 0.6317], ["O", 0.5045, 0.295, 0.9009], ["Zr", 0.4933, 0.0065, 0.7534], ["O", 0.0213, 0.0371, 0.9641], ["O", 0.0481, 0.6308, 0.851], ["O", 0.0044, 0.6045, 0.7849], ["O", 0.3133, 0.1635, 0.6276], ["O", 0.9255, 0.0826, 0.855], ["O", 0.158, 0.1577, 0.6759], ["O", 0.9252, 0.3465, 0.754], ["O", 0.5123, 0.5501, 0.9634], ["Zr", 0.8634, 0.5169, 0.6556], ["O", 0.7853, 0.209, 0.8206], ["O", 0.5108, 0.0004, 0.63], ["O", 0.8057, 0.6374, 0.9656], ["O", 0.6248, 0.6143, 0.8654], ["O", 0.7216, 0.8496, 0.9616], ["O", 0.8949, 0.1749, 0.9046], ["Y", 0.8518, 0.6303, 0.7546], ["O", 0.9159, 0.0402, 0.7873], ["Zr", 0.2668, 0.4315, 0.8227], ["Zr", 0.376, 0.6336, 0.7154], ["Y", 0.89, 0.4281, 0.8385], ["O", 0.6738, 0.8385, 0.6322], ["O", 0.0457, 0.7778, 0.7314], ["Zr", 0.4405, 0.7931, 0.8217], ["O", 0.0415, 0.6088, 0.6796], ["O", 0.7126, 0.3578, 0.6283], ["O", 0.1096, 0.9838, 0.8092], ["O", 0.3904, 0.8598, 0.7263], ["O", 0.0015, 0.5081, 0.6279], ["O", 0.723, 0.0667, 0.7544], ["O", 0.0719, 0.3942, 0.8538], ["Y", 0.7318, 0.1091, 0.8709], ["Zr", 0.6596, 0.4472, 0.8816], ["O", 0.2688, 0.4443, 0.7422], ["Zr", 0.6799, 0.6242, 0.8242], ["Zr", 0.1517, 0.0099, 0.9362], ["O", 0.789, 0.3542, 0.8792], ["O", 0.7179, 0.8541, 0.9074], ["O", 0.4021, 0.3391, 0.7078], ["O", 0.242, 0.2892, 0.8507]]}, "structure_after_r2scan": {"lattice_angstrom": [[9.567, 5.524, 0.0], [-9.567, 5.524, 0.0], [0.0, 0.0, 47.474]], "sites_fractional": [["Ga", 0.0005, 0.5007, 0.5895], ["Ga", 0.1689, 0.8337, 0.5907], ["Ga", 0.0014, 0.0028, 0.5896], ["Ga", 0.1716, 0.3379, 0.5922], ["Ga", 0.3405, 0.671, 0.5895], ["Ga", 0.3333, 0.1681, 0.5894], ["Ga", 0.5061, 0.5071, 0.5934], ["Ga", 0.6707, 0.8377, 0.5923], ["Ga", 0.5001, 0.0005, 0.5903], ["Ga", 0.6721, 0.3394, 0.5901], ["Ga", 0.838, 0.67, 0.5922], ["Ga", 0.8344, 0.1716, 0.5923], ["N", 0.1704, 0.668, 0.5773], ["N", 0.3355, 0.0017, 0.5771], ["N", 0.1674, 0.1707, 0.5769], ["N", 0.34, 0.5033, 0.5776], ["N", 0.5067, 0.8382, 0.5772], ["N", 0.503, 0.3383, 0.5786], ["N", 0.6716, 0.6717, 0.5788], ["N", 0.8339, 0.0038, 0.5782], ["N", 0.6671, 0.1693, 0.5776], ["N", 0.8364, 0.5055, 0.5768], ["N", 0.0014, 0.8346, 0.5774], ["N", 0.0025, 0.3342, 0.5778], ["Ga", 0.1672, 0.667, 0.5362], ["Ga", 0.3337, 0.0001, 0.5361], ["Ga", 0.1665, 0.1677, 0.5361], ["Ga", 0.3344, 0.4998, 0.5367], ["Ga", 0.5015, 0.8342, 0.5362], ["Ga", 0.5006, 0.3348, 0.5368], ["Ga", 0.6672, 0.6673, 0.5371], ["Ga", 0.8328, 0.0005, 0.5367], ["Ga", 0.667, 0.1669, 0.5365], ["Ga", 0.8338, 0.5013, 0.536], ["Ga", 0.9997, 0.8329, 0.5364], ["Ga", 0.0005, 0.3328, 0.5367], ["N", 0.0, 0.5, 0.5228], ["N", 0.1667, 0.8333, 0.5228], ["N", 0.0, 0.0, 0.5228], ["N", 0.1667, 0.3333, 0.5228], ["N", 0.3333, 0.6667, 0.5228], ["N", 0.3333, 0.1667, 0.5228], ["N", 0.5, 0.5, 0.5228], ["N", 0.6667, 0.8333, 0.5228], ["N", 0.5, 0.0, 0.5228], ["N", 0.6667, 0.3333, 0.5228], ["N", 0.8333, 0.6667, 0.5228], ["N", 0.8333, 0.1667, 0.5228], ["Ga", 0.0, 0.5, 0.4816], ["Ga", 0.1667, 0.8333, 0.4816], ["Ga", 0.0, 0.0, 0.4816], ["Ga", 0.1667, 0.3333, 0.4816], ["Ga", 0.3333, 0.6667, 0.4816], ["Ga", 0.3333, 0.1667, 0.4816], ["Ga", 0.5, 0.5, 0.4816], ["Ga", 0.6667, 0.8333, 0.4816], ["Ga", 0.5, 0.0, 0.4816], ["Ga", 0.6667, 0.3333, 0.4816], ["Ga", 0.8333, 0.6667, 0.4816], ["Ga", 0.8333, 0.1667, 0.4816], ["N", 0.1667, 0.6667, 0.4681], ["N", 0.3333, 1.0, 0.4681], ["N", 0.1667, 0.1667, 0.4681], ["N", 0.3333, 0.5, 0.4681], ["N", 0.5, 0.8333, 0.4681], ["N", 0.5, 0.3333, 0.4681], ["N", 0.6667, 0.6667, 0.4681], ["N", 0.8333, 1.0, 0.4681], ["N", 0.6667, 0.1667, 0.4681], ["N", 0.8333, 0.5, 0.4681], ["N", 0.0, 0.8333, 0.4681], ["N", 1.0, 0.3333, 0.4681], ["Ga", 0.1667, 0.6667, 0.4269], ["Ga", 0.3333, 1.0, 0.4269], ["Ga", 0.1667, 0.1667, 0.4269], ["Ga", 0.3333, 0.5, 0.4269], ["Ga", 0.5, 0.8333, 0.4269], ["Ga", 0.5, 0.3333, 0.4269], ["Ga", 0.6667, 0.6667, 0.4269], ["Ga", 0.8333, 1.0, 0.4269], ["Ga", 0.6667, 0.1667, 0.4269], ["Ga", 0.8333, 0.5, 0.4269], ["Ga", 0.0, 0.8333, 0.4269], ["Ga", 1.0, 0.3333, 0.4269], ["N", 0.0, 0.5, 0.4134], ["N", 0.1667, 0.8333, 0.4134], ["N", 0.0, 0.0, 0.4134], ["N", 0.1667, 0.3333, 0.4134], ["N", 0.3333, 0.6667, 0.4134], ["N", 0.3333, 0.1667, 0.4134], ["N", 0.5, 0.5, 0.4134], ["N", 0.6667, 0.8333, 0.4134], ["N", 0.5, 0.0, 0.4134], ["N", 0.6667, 0.3333, 0.4134], ["N", 0.8333, 0.6667, 0.4134], ["N", 0.8333, 0.1667, 0.4134], ["Ga", 0.0, 0.5, 0.3722], ["Ga", 0.1667, 0.8333, 0.3722], ["Ga", 0.0, 0.0, 0.3722], ["Ga", 0.1667, 0.3333, 0.3722], ["Ga", 0.3333, 0.6667, 0.3722], ["Ga", 0.3333, 0.1667, 0.3722], ["Ga", 0.5, 0.5, 0.3722], ["Ga", 0.6667, 0.8333, 0.3722], ["Ga", 0.5, 0.0, 0.3722], ["Ga", 0.6667, 0.3333, 0.3722], ["Ga", 0.8333, 0.6667, 0.3722], ["Ga", 0.8333, 0.1667, 0.3722], ["N", 0.1667, 0.6667, 0.3587], ["N", 0.3333, 1.0, 0.3587], ["N", 0.1667, 0.1667, 0.3587], ["N", 0.3333, 0.5, 0.3587], ["N", 0.5, 0.8333, 0.3587], ["N", 0.5, 0.3333, 0.3587], ["N", 0.6667, 0.6667, 0.3587], ["N", 0.8333, 1.0, 0.3587], ["N", 0.6667, 0.1667, 0.3587], ["N", 0.8333, 0.5, 0.3587], ["N", 0.0, 0.8333, 0.3587], ["N", 1.0, 0.3333, 0.3587], ["H", 0.3333, 1.0, 0.3372], ["H", 0.1667, 0.1667, 0.3372], ["H", 0.3333, 0.5, 0.3372], ["H", 0.5, 0.8333, 0.3372], ["H", 0.6667, 0.6667, 0.3372], ["H", 0.6667, 0.1667, 0.3372], ["H", 0.8333, 0.5, 0.3372], ["H", 0.0, 0.8333, 0.3372], ["H", 1.0, 0.3333, 0.3372], ["Ga", 0.9931, 0.4952, 0.9978], ["Ga", 0.1625, 0.8311, 0.0007], ["Ga", 0.9995, 0.0017, 0.0022], ["Ga", 0.1687, 0.3321, 0.9996], ["Ga", 0.3295, 0.6632, 0.0009], ["Ga", 0.3307, 0.1652, 0.9988], ["Ga", 0.4992, 0.5037, 0.0012], ["Ga", 0.6714, 0.8331, 0.9999], ["Ga", 0.4951, 0.9948, 0.9982], ["Ga", 0.6638, 0.328, 0.9974], ["Ga", 0.8276, 0.661, 0.0035], ["Ga", 0.832, 0.1608, 0.9989], ["N", 0.1605, 0.6625, 0.0128], ["N", 0.3307, 0.9978, 0.0131], ["N", 0.1688, 0.1674, 0.0142], ["N", 0.3314, 0.4999, 0.0146], ["N", 0.5006, 0.8312, 0.0122], ["N", 0.4993, 0.3328, 0.0118], ["N", 0.6651, 0.6674, 0.0154], ["N", 0.8328, 0.9997, 0.0145], ["N", 0.6638, 0.1611, 0.012], ["N", 0.8283, 0.4916, 0.0137], ["N", 0.9972, 0.8317, 0.0139], ["N", 0.9986, 0.3313, 0.0118], ["Ga", 0.1651, 0.6655, 0.0543], ["Ga", 0.3334, 0.0002, 0.0543], ["Ga", 0.1679, 0.1677, 0.0548], ["Ga", 0.333, 0.4999, 0.055], ["Ga", 0.5005, 0.8336, 0.054], ["Ga", 0.5004, 0.3331, 0.0538], ["Ga", 0.6661, 0.6672, 0.0556], ["Ga", 0.833, 0.0003, 0.0551], ["Ga", 0.6663, 0.1659, 0.0536], ["Ga", 0.8325, 0.4975, 0.0546], ["Ga", 0.0001, 0.8335, 0.0551], ["Ga", 0.9999, 0.3333, 0.0536], ["N", 0.0, 0.5, 0.0682], ["N", 0.1667, 0.8333, 0.0682], ["N", 0.0, 0.0, 0.0682], ["N", 0.1667, 0.3333, 0.0682], ["N", 0.3333, 0.6667, 0.0682], ["N", 0.3333, 0.1667, 0.0682], ["N", 0.5, 0.5, 0.0682], ["N", 0.6667, 0.8333, 0.0682], ["N", 0.5, 0.0, 0.0682], ["N", 0.6667, 0.3333, 0.0682], ["N", 0.8333, 0.6667, 0.0682], ["N", 0.8333, 0.1667, 0.0682], ["Ga", 0.0, 0.5, 0.1094], ["Ga", 0.1667, 0.8333, 0.1094], ["Ga", 0.0, 0.0, 0.1094], ["Ga", 0.1667, 0.3333, 0.1094], ["Ga", 0.3333, 0.6667, 0.1094], ["Ga", 0.3333, 0.1667, 0.1094], ["Ga", 0.5, 0.5, 0.1094], ["Ga", 0.6667, 0.8333, 0.1094], ["Ga", 0.5, 0.0, 0.1094], ["Ga", 0.6667, 0.3333, 0.1094], ["Ga", 0.8333, 0.6667, 0.1094], ["Ga", 0.8333, 0.1667, 0.1094], ["N", 0.1667, 0.6667, 0.1229], ["N", 0.3333, 1.0, 0.1229], ["N", 0.1667, 0.1667, 0.1229], ["N", 0.3333, 0.5, 0.1229], ["N", 0.5, 0.8333, 0.1229], ["N", 0.5, 0.3333, 0.1229], ["N", 0.6667, 0.6667, 0.1229], ["N", 0.8333, 1.0, 0.1229], ["N", 0.6667, 0.1667, 0.1229], ["N", 0.8333, 0.5, 0.1229], ["N", 0.0, 0.8333, 0.1229], ["N", 1.0, 0.3333, 0.1229], ["Ga", 0.1667, 0.6667, 0.1641], ["Ga", 0.3333, 1.0, 0.1641], ["Ga", 0.1667, 0.1667, 0.1641], ["Ga", 0.3333, 0.5, 0.1641], ["Ga", 0.5, 0.8333, 0.1641], ["Ga", 0.5, 0.3333, 0.1641], ["Ga", 0.6667, 0.6667, 0.1641], ["Ga", 0.8333, 1.0, 0.1641], ["Ga", 0.6667, 0.1667, 0.1641], ["Ga", 0.8333, 0.5, 0.1641], ["Ga", 0.0, 0.8333, 0.1641], ["Ga", 1.0, 0.3333, 0.1641], ["N", 0.0, 0.5, 0.1776], ["N", 0.1667, 0.8333, 0.1776], ["N", 0.0, 0.0, 0.1776], ["N", 0.1667, 0.3333, 0.1776], ["N", 0.3333, 0.6667, 0.1776], ["N", 0.3333, 0.1667, 0.1776], ["N", 0.5, 0.5, 0.1776], ["N", 0.6667, 0.8333, 0.1776], ["N", 0.5, 0.0, 0.1776], ["N", 0.6667, 0.3333, 0.1776], ["N", 0.8333, 0.6667, 0.1776], ["N", 0.8333, 0.1667, 0.1776], ["Ga", 0.0, 0.5, 0.2188], ["Ga", 0.1667, 0.8333, 0.2188], ["Ga", 0.0, 0.0, 0.2188], ["Ga", 0.1667, 0.3333, 0.2188], ["Ga", 0.3333, 0.6667, 0.2188], ["Ga", 0.3333, 0.1667, 0.2188], ["Ga", 0.5, 0.5, 0.2188], ["Ga", 0.6667, 0.8333, 0.2188], ["Ga", 0.5, 0.0, 0.2188], ["Ga", 0.6667, 0.3333, 0.2188], ["Ga", 0.8333, 0.6667, 0.2188], ["Ga", 0.8333, 0.1667, 0.2188], ["N", 0.1667, 0.6667, 0.2323], ["N", 0.3333, 1.0, 0.2323], ["N", 0.1667, 0.1667, 0.2323], ["N", 0.3333, 0.5, 0.2323], ["N", 0.5, 0.8333, 0.2323], ["N", 0.5, 0.3333, 0.2323], ["N", 0.6667, 0.6667, 0.2323], ["N", 0.8333, 1.0, 0.2323], ["N", 0.6667, 0.1667, 0.2323], ["N", 0.8333, 0.5, 0.2323], ["N", 0.0, 0.8333, 0.2323], ["N", 1.0, 0.3333, 0.2323], ["H", 0.3333, 1.0, 0.2538], ["H", 0.1667, 0.1667, 0.2538], ["H", 0.3333, 0.5, 0.2538], ["H", 0.5, 0.8333, 0.2538], ["H", 0.6667, 0.6667, 0.2538], ["H", 0.6667, 0.1667, 0.2538], ["H", 0.8333, 0.5, 0.2538], ["H", 0.0, 0.8333, 0.2538], ["H", 1.0, 0.3333, 0.2538], ["O", 0.5744, 0.1674, 0.7268], ["O", 0.3015, 0.9787, 0.9162], ["O", 0.8633, 0.8617, 0.6794], ["Zr", 0.1751, 0.7561, 0.7053], ["Y", 0.1817, 0.5926, 0.8771], ["Zr", 0.8707, 0.0092, 0.9333], ["O", 0.6442, 0.442, 0.7415], ["O", 0.1196, 0.092, 0.738], ["Zr", 0.5755, 0.33, 0.7053], ["O", 0.2563, 0.4513, 0.6863], ["O", 0.5651, 0.8854, 0.8578], ["O", 0.1726, 0.6025, 0.7315], ["Y", 0.4725, 0.4673, 0.7636], ["Y", 0.0932, 0.7644, 0.8193], ["O", 0.8838, 0.7496, 0.8303], ["O", 0.6963, 0.4481, 0.837], ["O", 0.8168, 0.1673, 0.6309], ["Zr", 0.9904, 0.9117, 0.7145], ["O", 0.3038, 0.8364, 0.8334], ["O", 0.322, 0.1434, 0.9597], ["O", 0.7665, 0.3266, 0.6833], ["O", 0.0817, 0.1021, 0.9102], ["O", 0.5042, 0.568, 0.913], ["O", 0.8348, 0.816, 0.7406], ["Zr", 0.5388, 0.7201, 0.8827], ["O", 0.5381, 0.6986, 0.6818], ["O", 0.7746, 0.5612, 0.9133], ["Y", 0.8229, 0.2914, 0.9314], ["Y", 0.8905, 0.0638, 0.6597], ["Y", 0.6849, 0.8348, 0.769], ["O", 0.5256, 0.5206, 0.6328], ["O", 0.9994, 0.9995, 0.6285], ["O", 0.6929, 0.6276, 0.7809], ["Zr", 0.681, 0.6724, 0.9381], ["O", 0.8365, 0.1425, 0.9597], ["O", 0.3789, 0.7192, 0.9069], ["Zr", 0.3251, 0.5091, 0.9378], ["Zr", 0.502, 0.8328, 0.6563], ["Y", 0.1785, 0.5382, 0.6524], ["O", 0.5103, 0.6646, 0.7436], ["O", 0.6473, 0.2856, 0.9587], ["O", 0.9442, 0.8345, 0.9274], ["Zr", 0.3081, 0.8107, 0.9349], ["Zr", 0.1738, 0.2715, 0.7123], ["Y", 0.7882, 0.197, 0.7181], ["O", 0.2583, 0.5995, 0.7993], ["O", 0.3635, 0.6078, 0.8519], ["O", 0.6919, 0.8164, 0.8169], ["O", 0.9572, 0.4897, 0.9587], ["O", 0.9638, 0.1811, 0.7017], ["O", 0.1945, 0.3654, 0.6304], ["O", 0.1414, 0.8189, 0.9608], ["O", 0.1188, 0.6763, 0.9137], ["Zr", 0.1584, 0.9948, 0.6491], ["Zr", 0.6353, 0.1713, 0.6525], ["O", 0.4559, 0.9691, 0.9597], ["O", 0.3614, 0.6894, 0.628], ["Zr", 0.0854, 0.2424, 0.8798], ["O", 0.1536, 0.9132, 0.6883], ["O", 0.6233, 0.1146, 0.9113], ["O", 0.3429, 0.0412, 0.7703], ["O", 0.1682, 0.8463, 0.6289], ["Zr", 0.6877, 0.6804, 0.6592], ["Zr", 0.1092, 0.5034, 0.7694], ["O", 0.6995, 0.5283, 0.6811], ["Zr", 0.8644, 0.1853, 0.786], ["Zr", 0.2009, 0.0939, 0.7778], ["Zr", 0.4885, 0.1525, 0.9317], ["Y", 0.3549, 0.3384, 0.6563], ["O", 0.2082, 0.3553, 0.9622], ["O", 0.0663, 0.3346, 0.7965], ["O", 0.3182, 0.7278, 0.6801], ["O", 0.4631, 0.5259, 0.8094], ["O", 0.2921, 0.2867, 0.7886], ["O", 0.5025, 0.8735, 0.7844], ["Zr", 0.9581, 0.6579, 0.937], ["Zr", 0.9034, 0.94, 0.8257], ["O", 0.1842, 0.4212, 0.9048], ["O", 0.3091, 0.6583, 0.9615], ["O", 0.4909, 0.2121, 0.6693], ["O", 0.6615, 0.0254, 0.6772], ["O", 0.8299, 0.6556, 0.6321], ["O", 0.5038, 0.2896, 0.9015], ["Zr", 0.4827, 0.9952, 0.7539], ["O", 0.0175, 0.0315, 0.9641], ["O", 0.0328, 0.6193, 0.8517], ["O", 0.9919, 0.5889, 0.7858], ["O", 0.3086, 0.1609, 0.6279], ["O", 0.9161, 0.0703, 0.8556], ["O", 0.1542, 0.1527, 0.6759], ["O", 0.9139, 0.3336, 0.754], ["O", 0.5083, 0.5508, 0.9638], ["Zr", 0.8549, 0.5079, 0.6559], ["O", 0.7744, 0.1951, 0.8208], ["O", 0.5045, 0.9925, 0.63], ["O", 0.802, 0.6331, 0.9657], ["O", 0.6224, 0.606, 0.8655], ["O", 0.7193, 0.8447, 0.9618], ["O", 0.887, 0.1656, 0.9046], ["Y", 0.8414, 0.616, 0.7548], ["O", 0.9033, 0.0269, 0.7876], ["Zr", 0.2555, 0.4173, 0.8226], ["Zr", 0.3627, 0.621, 0.7157], ["Y", 0.8826, 0.4164, 0.8379], ["O", 0.6701, 0.835, 0.6329], ["O", 0.0348, 0.7677, 0.7319], ["Zr", 0.4309, 0.7786, 0.8223], ["O", 0.0316, 0.5979, 0.6802], ["O", 0.7023, 0.3491, 0.6288], ["O", 0.0982, 0.971, 0.8097], ["O", 0.3784, 0.8484, 0.7268], ["O", 0.994, 0.5011, 0.6281], ["O", 0.7103, 0.0532, 0.7548], ["O", 0.0655, 0.3872, 0.8536], ["Y", 0.7229, 0.0984, 0.8708], ["Zr", 0.6573, 0.4391, 0.8813], ["O", 0.2553, 0.432, 0.7425], ["Zr", 0.67, 0.6104, 0.8239], ["Zr", 0.147, 0.0046, 0.9361], ["O", 0.7844, 0.3446, 0.8795], ["O", 0.7104, 0.8435, 0.9079], ["O", 0.3934, 0.3308, 0.7084], ["O", 0.2325, 0.2786, 0.8512]]}, "definitions": "The barrier for holes is the channel's valence edge less the insulator's, and that for electrons is the insulator's conduction edge less the channel's. By our own rule, the glass's valence edge passes over one filled level for every 20 anions, which in oxides usually puts it 0.2 to 0.7 eV under the highest, and with nitrogen can put it further. Its conduction edge passes over up to as many empty levels that are spread over fewer than ten atoms.", "run_times": ["r²SCAN and HSE06 on the channel's crystal (4 atoms): 11 s on 16 vCPUs (Intel Xeon).", "melt, quench and vibrations of the glass with PET-MAD, 6 runs (97 atoms): 1,928 to 1,986 s each on 4 vCPUs (AMD EPYC).", "r²SCAN relaxation of the glass in the DFT code, 6 runs (97 atoms): 87 to 364 s each on 16 vCPUs (AMD EPYC, Intel Xeon).", "levels of the glass in the DFT code, once with HSE06 and twice with dielectric-dependent PBE0, 6 runs (97 atoms): 186 to 723 s each on 16 vCPUs (AMD EPYC, Intel Xeon).", "melt and quench of the insulator on the channel with PET-MAD, 10 runs (291 atoms): 1,089 to 2,167 s each on 16 vCPUs (AMD EPYC).", "r²SCAN relaxation of the stack in the DFT code, 10 runs (381 atoms): 472 to 1,121 s each on 16 vCPUs (Intel Xeon)."]}